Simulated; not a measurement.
{"formula": "Li3PmBi2", "space_group": "P-3m1", "property": "electric field gradients and quadrupole couplings", "method": {"name": "r²SCAN", "program": "our DFT code", "known_error": "In our tests on 74 crystals, 83 quadrupole couplings of various elements lay typically 10% from the measured ones, and within 25% four times in five, though small ones can be far off."}, "notes": ["The gradients are for atoms at rest. Vzz is the tensor's principal value of largest size. A coupling is the size of eQVzz/h, for the isotope's tabulated quadrupole moment Q (Stone, IAEA, INDC(NDS)-0833, 2021, and for Bi arXiv:2503.19488). A site's number counts its element's sites in the structure's order. The gradients are calculated with harder PAW data than usual, which can change the gradients at elements other than Bi by about a tenth.", "Spin–orbit coupling is left out, which can move the gradients at and beside Bi. In our tests it moved some heavy elements' by next to nothing, and Bi's in Bi₂Se₃ by over half.", "In our tests on five metals of lanthanides with 4f in the core, each relaxed in both codes, our DFT code's and VASP's gradients at atoms other than the lanthanide and Pt differed by up to a quarter, and small ones and their asymmetries by more.", "Any hyperfine field from the 4f moments of Pm is left out.", "The remaining notes are on the crystal's structure and ground state.", "Pm is calculated as trivalent, with its 4f electrons held in the core, so their moment and levels are left out. Its PAW file is pslibrary's, regenerated with an added f projector that was set by agreement with VASP.", "The ground state's values with spin–orbit coupling are our DFT code's without it, plus the changes that VASP finds in r²SCAN, since our DFT code can't add it with our PAW files that hold 4f electrons in the core."], "caution": "Some of these results are doubtful; see the notes after them.", "structure": {"cell": {"a": 4.675, "c": 7.441}, "sites": [["Li", "1a", 0, 0, 0], ["Li", "2d", "1/3", "2/3", 0.1465], ["Pm", "1b", 0, 0, 0.5], ["Bi", "2d", "1/3", "2/3", 0.7522]], "relaxed_in": "r²SCAN", "starting_structure": "a guess, made by putting other elements into another crystal's structure, and relaxing or resizing it with learned potentials"}, "values": {"sites": {"Li1": {"Vzz_1e21_V_per_m2": -0.02}, "Li2": {"Vzz_1e21_V_per_m2": 0.02}, "Pm": {"Vzz_1e21_V_per_m2": null}, "Bi": {"Vzz_1e21_V_per_m2": 2.61, "asymmetry": 0.0, "Vzz_axis": "along c (towards a neighbouring Li)", "isotope": "209Bi", "quadrupole_coupling_size_MHz": 26.7, "highest_NQR_line_MHz": 4.44}}}, "ground_state": {"method": "r²SCAN", "program": "our DFT code", "energy_above_hull_meV_per_atom": 0, "magnetic_order_without_4f_moments": "none"}, "notes_on_the_results": {"notes": ["In 10²¹ V/m², Vzz comes out as −2.54 (asymmetry 0.00) at Pm. That isn't given as a value, since the 4f electrons are frozen as a round shell, which leaves out their own gradient.", "By Löwdin's projections, Bi's p orbital along the axis of Vzz holds 1.47 electrons, and the two across it 1.47 each on average. These counts move charge from anions to cations, so they compare only between sites with like neighbours, and to about 0.03 electron. In our tests an imbalance of under 0.2 electron followed the gradient poorly.", "At Li1 and Li2, a coarser mesh of k-points may change the gradient by up to a quarter, or by 0.04 × 10²¹ V/m² where it is small.", "At Li1 the asymmetry comes out as 0.00, and 7Li's coupling and highest NQR line as 0.016 and 0.008 MHz. Only Vzz is given as a value, and it shows only that the gradient is near zero, since in a metal so small a one may be mostly the k-mesh's noise.", "At Li2 the asymmetry comes out as 0.00, and 7Li's coupling and highest NQR line as 0.015 and 0.008 MHz. Only Vzz is given as a value, and it shows only that the gradient is near zero, since in a metal so small a one may be mostly the k-mesh's noise.", "The remaining notes are on the crystal's structure and ground state.", "The ground state's bands, in r²SCAN, touch or overlap only slightly, and that functional can close a real gap."]}, "run_times": {"this_property": ["Our DFT code, r²SCAN single point with electric field gradients (6 atoms, 3,300 k-points, 800 eV cutoff): 28 s on 16 vCPUs (Intel Xeon).", "Our DFT code, r²SCAN single point with electric field gradients (6 atoms, 1,728 k-points, 800 eV cutoff): 58 s on 4 vCPUs (Intel Xeon).", "Our DFT code, r²SCAN single point (6 atoms, 756 k-points): 14 s on 4 vCPUs (Intel Xeon).", "Together these used 12 vCPU-minutes."]}}